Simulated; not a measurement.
{"formula": "BaNb2O4", "space_group": "Pbcm", "property": "relaxed structure and formation energy", "method": {"name": "r²SCAN", "program": "dft", "known_error": "On oxides and halides in our tests, it missed measured formation enthalpies by 0.07 eV per atom and volumes by 1% on average. Its competing phases and elements may have used any of our builds. Put on one zero, their energies agreed within 0.13 meV per atom in nine of ten, but about one magnetic run in fifty ended in another state."}, "notes": ["A learned potential took the relaxation's first steps, and DFT finished it. No distortion of lower symmetry was looked for, except any that an order of spins or orbitals brings, so the crystal may be unstable against one.", "The hull is built from a list of measured and predicted phases of these elements, in the same method. Most of those were relaxed by a learned potential and then loosely by DFT, which in a few left the potential's cell as it was.", "In our tests the cohesive energies of 22 transition metals missed by 0.4 eV per atom on average, and a compound carries its elements' errors in proportion.", "A label such as Nb1 counts that element's sites, in the structure's order.", "The formation energy is relative to bcc Ba, bcc Nb and O₂ molecules.", "Our list of phases has no other structure of this formula, so none was compared."], "structure": {"cell": {"a": 5.12, "b": 13.248, "c": 5.907}, "sites": [["Ba", "4d", 0.2085, 0.0038, 0.25], ["Nb", "4c", 0.3481, 0.25, 0], ["Nb", "4d", 0.1533, 0.748, 0.25], ["O", "4d", 0.4815, 0.6519, 0.25], ["O", "4d", 0.4882, 0.8451, 0.25], ["O", "8e", 0.0127, 0.1513, 0.5045]], "relaxed_in": "r²SCAN", "before_relaxation": {"source": "a guess, made by putting other elements into another crystal's structure, and relaxing or resizing it with learned potentials", "space_group": "Pbcm", "cell": {"a": 5.129, "b": 13.286, "c": 5.908}, "sites": [["Ba", "4d", 0.2132, 0.0034, 0.25], ["Nb", "4c", 0.3492, 0.25, 0], ["Nb", "4d", 0.1524, 0.7476, 0.25], ["O", "4d", 0.4797, 0.6523, 0.25], ["O", "4d", 0.4881, 0.8445, 0.25], ["O", "8e", 0.0141, 0.1514, 0.504]]}}, "values": {"formation_energy_eV_per_atom": -2.845, "energy_above_hull_meV_per_atom": 44, "cohesive_energy_eV_per_atom": 6.6, "band_gap_eV": 0.96, "gap_is_direct": false, "least_direct_gap_eV": 1.0, "density_g_per_cm3": 6.42, "volume_Å3_per_atom": 14.31, "magnetic_order": "none", "dimensions_of_bonding": 3, "is_polar": false, "nearest_neighbours_Å": {"Nb–O": 2.11, "Ba–O": 2.52}, "neighbours": {"Ba": "6 O at 2.52 to 2.76 Å [distorted BaO₆ trigonal prism]", "Nb1": "6 O (2 at 2.11, 2 at 2.15 and 2 at 2.16 Å) and 6 Nb (4 at 2.95 and 2 at 2.96 Å) [NbO₆ trigonal prism]", "Nb2": "6 O (1 at 2.11, 1 at 2.14 and 4 at 2.15 Å) and 6 Nb (4 at 2.95 and 2 at 2.96 Å) [NbO₆ trigonal prism]", "O1": "3 Nb (1 at 2.11 and 2 at 2.15 Å) and 1 Ba at 2.52 Å", "O2": "3 Nb (2 at 2.11 and 1 at 2.14 Å) and 1 Ba at 2.54 Å", "O3": "3 Nb (2 at 2.15 and 1 at 2.16 Å) and 2 Ba at 2.66 and 2.76 Å"}, "shortest_distances_of_other_pairs_Å": {"Ba–Nb": 3.4, "Ba–Ba": 3.65}, "lowest_mixture_of_other_formulas": [{"formula": "Ba2Nb5O9", "space_group": "P4/mmm", "share_of_atoms": 0.762, "formation_energy_eV_per_atom": -2.818, "structure_is_from": "the Materials Project"}, {"formula": "BaNbO3", "space_group": "Pm-3m", "share_of_atoms": 0.238, "formation_energy_eV_per_atom": -3.116, "structure_is_from": "the Materials Project"}], "energy_above_that_mixture_meV_per_atom": 44}, "notes_on_the_results": {"notes": ["Through its 6 O, Ba shares a face with 1 Nb, edges with 2 Ba and 3 Nb, and corners with 9 Nb. Through its 6 O, Nb1 shares edges with 2 Ba and 6 Nb, and corners with 4 Ba. Through its 6 O, Nb2 shares a face with 1 Ba, edges with 1 Ba and 6 Nb, and corners with 5 Ba.", "The relaxed crystal is itself among the listed phases, one built by analogy with a form of CaNb₂O₄.", "No lower state came from starting with parallel or opposed spins.", "The band gap is indirect, from Γ to a point near k = (0.17, 0, 0.14). At their nearest, the two edges' k-points lie 0.26 Å⁻¹ apart. The least direct gap lies at Γ. Here k is in the reciprocal axes of the conventional cell.", "At its size, the gap in r²SCAN is typically 20 to 40% too narrow, by our tests, and can be under half the real one."]}, "run_times": {"relaxation_and_ground_state": ["The learned potential PET-MAD, first guess at the structure, which DFT may not use (28 atoms): 11 s on 4 vCPUs (AMD EPYC).", "r²SCAN single point, 2 runs (28 atoms): 13 s (32 k-points, light settings) and 23 s (24 k-points, spin-polarised) on 4 vCPUs (AMD EPYC).", "r²SCAN single point, 3 runs (28 atoms): from 9 s (100 k-points) to 16 s (32 k-points, spin-polarised, light settings) on 16 vCPUs (AMD EPYC), summing to 37 s.", "r²SCAN relaxation (28 atoms, 48 k-points, 5 steps): 11 s on 16 vCPUs (AMD EPYC).", "r²SCAN single point with band energies, 3 runs (28 atoms, 60 k-points): from 8 s (bands at 14 k-points) to 23 s (bands at 85 k-points) on 16 vCPUs (AMD EPYC), summing to 42 s.", "Together these used 27 vCPU-minutes."]}}